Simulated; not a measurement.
{"title": "Selective deposition: binding and first reactions of Mo(cht)(CO)₃ [tricarbonyl(cycloheptatriene)molybdenum] on bare Mo(110)", "notation": "A star marks what is bound to the surface. cht is cycloheptatriene and CO is carbonyl.", "series": [{"series": "Selective deposition: Mo(cht)(CO)₃ [tricarbonyl(cycloheptatriene)molybdenum] on each surface", "what_changes": "the surface"}, {"series": "Selective deposition: each precursor on bare Mo(110)", "what_changes": "the precursor"}], "method": {"slab": "The slab was cut from the bulk crystal, with 4 atomic layers. The lowest 2 are held at the bulk's places. For this record DFT relaxed all but the 32 held atoms of the slab's 64 (Mo₆₄), in a periodic cell of 10.89 by 10.89 Å at 109° (1.12 nm²) that is 27.5 Å high.", "dft": "Plane-wave PAW DFT, with a cutoff of 540 eV (around which the plane waves fade out), a 3×3 mesh of k-points centred on Γ, Gaussian smearing of 0.2 eV and a dipole correction. Each gas is one molecule in a box, at the same cutoff. Structures were converged on r²SCAN+rVV10's own forces, to 0.03 eV/Å unless a doubt says otherwise, by our optimiser, in which a learned potential only chooses the next point. Each energy is then a single point with a search for lower electronic states, magnetic ones included. The values in optB88-vdW, rev-vdW-DF2 and RPBE are such single points on r²SCAN+rVV10's structures, and not those methods' own minima or saddles. RPBE has no dispersion term, so can put a state that dispersion binds, as it does a large adsorbed molecule, far too high.", "search_for_poses": "Poses of the whole molecule were proposed by the learned potential PET-MAD-S 1.6.0 and another learned potential, from 240 starts and by brief heating. DFT relaxed 6 of the lowest. The bound state is the lowest that stayed whole, of those and of the reactions' own starts, and a lower one may exist.", "search_for_reactions": "The sorts of reaction were chosen by rule, from the molecule's groups and the face's sites. Each was searched with the potential PET-MAD (PET-MAD-S 1.6, learned from r²SCAN without spin), with D3(BJ) added, from many docked starts at a few sites of each kind and from the lowest poses, by climbing from half-made bonds and by driving them. DFT followed the likeliest paths of the likeliest sorts, going by their tops and by how firmly their products are held. A product is its own path's, and a lower one may lie at another site. A saddle has a negative curvature in DFT, and was followed down on both sides. No barrier was searched for between the gas, the bound state and a path's own start. A lower path, or another reaction altogether, may exist.", "warnings": "The optimiser's points go through the program's interface for dynamics, which can warn of a trajectory's energy whenever the search jumps to an unrelated structure. A real change of electronic state at a given structure shows against its single point, and is then listed as a doubt.", "states": "All of these are r²SCAN+rVV10's, unless a key names another method. An atom's number is its place in the cell, and a bonded neighbour is any atom within about 1.3 times the sum of the covalent radii, which at a saddle can be a mere contact. Energies count from the surface before the step, with any arriving gas far away. An imaginary wavenumber is from DFT's curvature along a direction that the optimiser's model gave, so its size is a lower limit. Where a molecule has no bound empty level, its LUMO is a state of its box. A d band's centre is taken from 10 eV below the Fermi level to 5 eV above. The dipole is the whole cell's, and is positive where its positive end is on top. Lists of vibrations hold the other atoms still, and so can give a smaller imaginary one. Positions are those of the molecule and the atoms that hold it, with the vacuum along +z."}, "known_errors": ["This method's transition states missed our check against measurements: r²SCAN+rVV10 put 18 of 19, mostly of small molecules on silicon and metals, lower against the gas than experiments do, and was off by 0.38 eV on average (76% of their mean size, or 3.7 decades in a rate at 250 °C), and rev-vdW-DF2 by 0.30 eV (59%). A second check judged r²SCAN+rVV10's mean errors by pass marks that we fixed beforehand. Its measurements are mostly of small molecules, and its desorptions mostly of weakly bound ones, near 200 K. The 55 free-energy barriers to desorption from metals were 22% off, mostly too high, which passes, but is no better than guessing one value for all (rev-vdW-DF2 was 30% off, mostly too low, and misses). Without Au and Ag r²SCAN+rVV10's error is 32%, which would miss. The 31 on bare oxides and graphite were 18% off, which passes (rev-vdW-DF2 was 29% off, and misses). The 20 prefactors of desorption were 1.5 decades off, mostly too high, which only just passes, but is no better than guessing one value for all. The 16 free-energy barriers to a first reaction on metals were 26% off, mostly too low, which misses (rev-vdW-DF2 was 26% off, mostly too low, and misses). The 14 free-energy barriers to a layer's decomposition on metals were 51% off, mostly too high, which misses, and is no better than guessing one value for all (rev-vdW-DF2 was 50% off, and misses). The worst was four times too high, in a perfect layer that left its fragments no free site, and 3 more layers gave no value. The 10 chances that a precursor reacts at a collision were 4.2 decades off, too high in 8, which misses, and is no better than guessing one value for all (rev-vdW-DF2 was 4.0 decades off, too high in 8, and misses). About half of those references are our estimates from the dose that saturates a face, whereas the calculation is for its best site. The 12 chances that H₂ or CH₄ reacts at a collision with a metal were 1.6 decades off, too high in 12, which passes (rev-vdW-DF2 was 1.0 decades off, too high in 10, and passes). The 43 full layers' densities were 27% off, which misses. On metals the outcome was right for 42 of 43 molecules that react on heating, and 18 of 27 that leave whole, which misses. Another 5 of its slowest cases hadn't ended. No rate was checked for a precursor of Mo, Ru or Hf, on a native oxide, or for any precursor on a layer.", "In r²SCAN+rVV10, 39 bound states moved by 0.02 eV on average (1% of the binding), and by 0.2 eV at most. The tops of 34 fastest reactions moved by 0.11 eV (11% of the barrier): four were lower by 0.1 to 0.5 eV, and three were higher, the worst by 0.8 and 1.2 eV. Once a slower reaction's top fell by 0.5 eV, which made it the fastest. Both searches share their potentials and their rules for sites, so they can miss the same path.", "Outside the rates, energies are electronic ones, extrapolated to no smearing, with no zero-point, thermal or entropy terms and no spin–orbit coupling. They hold for this slab and coverage, and the slab's size wasn't varied for this case.", "The face is one ideal slab, without steps, defects or impurities other than any that its description names, and it carries one such molecule in each cell.", "These are calculated steps on ideal slabs, and no forecast of whether or where a film grows, even where the methods agree. A rule that we built on such steps called 22 of 50 published cases of selective deposition rightly (44%), where always saying “no selectivity” gets 25."], "doubts": ["Some of these results are doubtful; see the notes after them."], "binding": {"value": {"quantity": "adsorption energy, which is negative where it binds. With its sign turned it's the barrier to desorption, if none lies in the way of adsorption", "eV": {"r²SCAN+rVV10": -5.95, "optB88-vdW": -4.95, "rev-vdW-DF2": -5.33, "RPBE": -2.3}, "agreement": "The slab's 3 methods with dispersion agree on the sign, and span 1.00 eV, or 17% of r²SCAN+rVV10's value. RPBE, without dispersion, has the same sign as r²SCAN+rVV10."}, "relaxed_poses_above_the_lowest_in_r²SCAN+rVV10_eV": "0.00, 0.02, 0.10, 0.13, 0.21, 0.27. These are the relaxations' own energies, before any search for a lower magnetic state.", "held_by": "4 bonds between its Mo and the face's Mo, 10 bonds between its C and the face's Mo and 4 bonds between its O and the face's Mo", "shortest_distances_Å": {"its Mo to the face's Mo": 2.72, "its C to the face's Mo": 2.2, "its O to the face's Mo": 2.12}, "its_most_stretched_bond": "Mo–C, by 48%", "states": {"the surface alone": {"bonded_neighbours_Å": {"Mo52": "10 Mo at 2.65 to 3.14", "Mo53": "10 Mo at 2.65 to 3.14"}, "bader_charges_e": {"Mo52": -0.07, "Mo53": -0.07}, "work_function_eV": 4.74, "d_band_centres_from_the_fermi_level_eV": {"Mo52": -0.34, "Mo53": -0.34}, "dipole_e_Å": 0.08}, "the free molecule": {"bonded_neighbours_Å": {"Mo65": "9 C at 1.97 to 2.45"}, "bader_charges_e": {"Mo65": 1.34}, "homo_lumo_gap_eV": {"r²SCAN+rVV10": 2.43}}, "the bound molecule": {"bonded_neighbours_Å": {"Mo52": "C81 2.22, 11 Mo at 2.65 to 3.39", "Mo53": "C83 2.22, 11 Mo at 2.65 to 3.39", "Mo65": "C85 2.01, C83 2.09, C81 2.09, C72 2.34, C67 2.34, C68 2.69, C71 2.69, Mo53 2.72, Mo52 2.72, Mo49 2.89, Mo56 3.23"}, "bader_charges_e": {"Mo52": 0.24, "Mo53": 0.24, "Mo65": 1.14, "sum over the atoms from the gas": -2.9}, "work_function_eV": 4.11, "dipole_e_Å": 0.43}}, "vibrations": {"method": "r²SCAN+rVV10, harmonic, with imaginary wavenumbers written as negative", "moving_atoms": "C10H8MoO3", "zero_point_energy_less_the_reactants_eV": -0.24, "wavenumbers_per_cm": [3149, 3148, 3085, 2942, 2888, 2882, 2777, 2770, 2041, 1471, 1420, 1416, 1384, 1365, 1332, 1296, 1255, 1205, 1194, 1177, 1062, 1059, 1041, 1028, 1021, 975, 924, 912, 901, 853, 851, 799, 773, 722, 714, 704, 594, 588, 556, 533, 475, 467, 464, 445, 427, 414, 413, 397, 376, 356, 354, 341, 289, 275, 206, 195, 189, 183, 175, 170, 146, 145, 107, 62, 55, 45]}, "positions_Å": "Mo49 3.62 5.14 12.52; Mo50 2.74 7.72 12.71; Mo52 4.46 2.47 12.62; Mo53 6.42 5.24 12.62; Mo54 5.49 7.72 12.66; Mo55 8.18 0.06 12.62; Mo56 7.22 2.60 12.74; Mo60 9.93 2.54 12.62; Mo61 0.89 5.11 12.71; Mo64 1.82 2.52 12.66; Mo65 5.14 4.07 14.72; C66 6.50 3.11 17.05; C67 5.56 2.30 16.19; C68 6.09 1.58 15.10; C69 7.49 1.51 14.65; C70 8.33 2.71 14.65; C71 7.80 4.01 15.09; C72 6.95 4.27 16.18; H73 5.96 3.50 17.92; H74 7.35 2.52 17.42; H75 4.64 1.91 16.62; H76 5.47 0.71 14.81; H77 8.00 0.54 14.82; H78 9.43 2.55 14.82; H79 8.42 4.88 14.81; H80 7.01 5.26 16.61; C81 3.21 3.61 14.05; O82 1.90 3.76 14.37; C83 4.92 6.04 14.05; O84 4.35 7.22 14.37; C85 4.10 4.80 16.28; O86 3.46 5.26 17.12"}, "reactions": [{"sort": "scission of its Mo–CO bond", "equation": "Mo(cht)(CO)₃ → Mo(cht)(CO)₂* + CO*", "reacting_bonds": {"where_the_path's_search_began": "with the molecule's Mo brought to a Mo atom bonded to ten Mo, and its C to a Mo atom bonded to ten Mo", "bonds_to_break": ["Mo65–C81"], "pairs_that_the_search_drew_together": ["Mo65–Mo58", "C81–Mo59"]}, "outcome": "One saddle was found on the path. The product has a lower form, which a learned potential found and DFT relaxed, and the way to it wasn't calculated. The reaction energy is that form's.", "doubts": ["Some of these results are doubtful; see the notes after them."], "values": [{"quantity": "barrier, from the bound molecule to the highest saddle", "eV": {"r²SCAN+rVV10": 0.34, "optB88-vdW": 0.3, "rev-vdW-DF2": 0.39, "RPBE": 0.28}, "agreement": "The slab's 3 methods with dispersion span 0.09 eV, or 26% of r²SCAN+rVV10's value."}, {"quantity": "energy of the highest saddle, from the reactants apart", "eV": {"r²SCAN+rVV10": -5.6, "optB88-vdW": -4.64, "rev-vdW-DF2": -4.94, "RPBE": -2.03}, "agreement": "The slab's 3 methods with dispersion agree on the sign, and span 0.96 eV, or 17% of r²SCAN+rVV10's value. RPBE, without dispersion, has the same sign as r²SCAN+rVV10."}, {"quantity": "reaction energy with all the products on the surface, from the reactants apart", "eV": {"r²SCAN+rVV10": -6.26, "optB88-vdW": -5.29, "rev-vdW-DF2": -5.57, "RPBE": -2.84}, "agreement": "The slab's 3 methods with dispersion agree on the sign, and span 0.97 eV, or 15% of r²SCAN+rVV10's value. RPBE, without dispersion, has the same sign as r²SCAN+rVV10."}], "states": [{"state": "the path's start", "is": "a minimum", "energy_eV": -5.73, "lengths_Å": {"Mo65–C81": 2.5, "Mo65–Mo58": 2.61, "C81–Mo59": 2.02}, "bonded_neighbours_Å": {"Mo58": "C81 2.19, C83 2.25, 11 Mo at 2.61 to 3.46", "Mo59": "C81 2.02, 11 Mo at 2.60 to 3.32", "Mo65": "9 C at 2.16 to 2.50, Mo58 2.61, Mo62 2.98, Mo63 3.03, Mo59 3.32", "C81": "O82 1.36, Mo59 2.02, Mo58 2.19, Mo54 2.25, Mo65 2.50"}, "bader_charges_e": {"Mo58": 0.51, "Mo59": 0.27, "Mo65": 1.2, "C81": -0.29, "sum over the atoms from the gas": -3.32}, "work_function_eV": 3.77, "dipole_e_Å": 0.64, "other_bonds_since_the_reactants": "Mo50–O86, Mo51–C85, Mo51–O86, Mo54–C81, Mo54–O82, Mo55–O82, Mo57–C83, Mo57–O84 and 10 more formed"}, {"state": "the saddle", "is": "a saddle", "energy_eV": -5.6, "lengths_Å": {"Mo65–C81": 2.58, "Mo65–Mo58": 2.7, "C81–Mo59": 2.1}, "imaginary_wavenumber_per_cm": 64, "bonded_neighbours_Å": {"Mo58": "C81 2.01, C83 2.25, 11 Mo at 2.60 to 3.46", "Mo59": "C81 2.10, O82 2.39, 11 Mo at 2.61 to 3.43", "Mo65": "9 C at 2.13 to 2.58, Mo58 2.70, Mo62 2.92, Mo63 2.97, Mo59 3.43", "C81": "O82 1.33, Mo58 2.01, Mo59 2.10, Mo54 2.29, Mo65 2.58"}, "bader_charges_e": {"Mo58": 0.59, "Mo59": 0.26, "Mo65": 1.21, "C81": -0.21, "sum over the atoms from the gas": -3.29}, "work_function_eV": 3.79, "dipole_e_Å": 0.63, "other_bonds_since_the_reactants": "Mo50–O86, Mo51–C85, Mo51–O86, Mo54–C81, Mo54–O82, Mo55–O82, Mo57–C83, Mo57–O84 and 8 more formed"}, {"state": "the path's end", "is": "a minimum", "energy_eV": -6.15, "lengths_Å": {"Mo65–C81": 3.93, "Mo65–Mo58": 2.71, "C81–Mo59": 2.31}, "bonded_neighbours_Å": {"Mo58": "C83 2.32, 11 Mo at 2.64 to 3.26", "Mo59": "C81 2.31, O82 2.32, 10 Mo at 2.66 to 3.23", "Mo65": "8 C at 2.07 to 2.45, Mo58 2.71, Mo62 2.83, Mo63 2.83", "C81": "O82 1.27, Mo54 1.95, Mo55 2.30, Mo59 2.31"}, "bader_charges_e": {"Mo58": 0.31, "Mo59": 0.28, "Mo65": 1.09, "C81": 0.03, "sum over the atoms from the gas": -3.19}, "work_function_eV": 3.99, "dipole_e_Å": 0.51, "other_bonds_since_the_reactants": "Mo50–O86, Mo51–C85, Mo51–O86, Mo54–C81, Mo55–C81, Mo55–O82, Mo57–C83, Mo57–O84 and 8 more formed"}, {"state": "the settled product", "bonded_neighbours_Å": {"Mo58": "C83 2.28, 11 Mo at 2.67 to 3.26", "Mo59": "11 Mo at 2.69 to 3.43", "Mo65": "8 C at 2.09 to 2.43, Mo58 2.72, Mo63 2.77, Mo62 2.83, Mo59 3.43", "C81": "O82 1.28, Mo54 1.97, Mo49 2.25, Mo53 2.35"}, "bader_charges_e": {"Mo58": 0.24, "Mo59": 0.03, "Mo65": 1.08, "C81": -0.01}, "work_function_eV": 4.06, "dipole_e_Å": 0.46}], "vibrations_at_its_top": {"method": "r²SCAN+rVV10, harmonic, with imaginary wavenumbers written as negative", "moving_atoms": "C10H8Mo2O3", "zero_point_energy_less_the_reactants_eV": -0.13, "wavenumbers_per_cm": [3176, 3164, 3155, 3144, 3144, 3120, 3093, 2979, 1543, 1530, 1477, 1474, 1458, 1427, 1381, 1323, 1262, 1246, 1222, 1192, 1134, 1109, 1068, 1010, 1002, 981, 971, 951, 934, 933, 901, 880, 847, 824, 800, 715, 590, 571, 544, 530, 499, 487, 452, 443, 420, 392, 390, 372, 358, 327, 320, 291, 283, 257, 243, 240, 223, 202, 178, 154, 151, 144, 140, 134, 106, 75, 57, 38, -28]}, "positions_Å": {"the saddle": "Mo50 2.73 7.69 12.68; Mo51 1.82 10.30 12.67; Mo54 -5.48 7.67 12.63; Mo55 -6.33 10.31 12.63; Mo57 -1.86 5.08 12.63; Mo58 -2.76 7.51 12.75; Mo59 -3.47 10.29 12.66; Mo61 0.90 5.08 12.72; Mo62 0.00 7.70 12.53; Mo63 -0.87 10.40 12.62; Mo65 -1.50 8.58 14.88; C66 0.12 9.58 17.06; C67 -0.88 10.44 16.33; C68 -2.26 10.28 16.37; C69 -2.97 9.09 16.65; C70 -2.45 7.78 16.85; C71 -1.10 7.34 16.81; C72 0.02 8.14 16.60; H73 1.12 9.94 16.82; H74 -0.01 9.66 18.15; H75 -0.52 11.37 15.91; H76 -2.87 11.11 16.01; H77 -4.05 9.16 16.59; H78 -3.20 6.99 16.88; H79 -0.97 6.26 16.72; H80 0.94 7.63 16.38; C81 -3.89 8.67 13.94; O82 -4.97 9.37 14.28; C83 -1.09 6.67 14.01; O84 -0.67 5.44 14.37; C85 0.34 9.24 14.01; O86 1.65 9.00 14.31", "the settled product": "Mo49 -7.37 5.20 12.66; Mo50 2.70 7.74 12.74; Mo51 1.80 10.29 12.63; Mo53 -4.51 5.04 12.66; Mo54 -5.44 7.71 12.63; Mo57 -1.91 5.13 12.62; Mo58 -2.76 7.66 12.64; Mo59 -3.57 10.23 12.68; Mo61 0.90 5.09 12.72; Mo62 0.03 7.69 12.50; Mo63 -0.88 10.33 12.64; Mo65 -1.37 8.63 14.77; C66 -0.11 9.34 17.26; C67 -0.79 10.36 16.37; C68 -2.14 10.47 16.10; C69 -3.11 9.43 16.12; C70 -2.90 8.06 16.44; C71 -1.68 7.39 16.72; C72 -0.40 7.94 16.78; H73 0.96 9.51 17.21; H74 -0.41 9.47 18.31; H75 -0.18 11.20 16.07; H76 -2.48 11.40 15.65; H77 -4.12 9.70 15.83; H78 -3.76 7.43 16.30; H79 -1.75 6.31 16.67; H80 0.42 7.23 16.79; C81 -5.95 6.36 13.97; O82 -5.96 5.19 14.48; C83 -1.19 6.70 13.98; O84 -0.69 5.49 14.33; C85 0.53 9.11 14.03; O86 1.83 9.10 14.40"}, "notes_on_the_results": {"doubts": ["At the path's start Mo65–C81 parted already. No saddle was located for that, and one may lie higher."]}}], "other_sorts_that_were_searched": [{"sort": "scission of one of its C–H bonds", "equation": "Mo(cht)(CO)₃ → C₁₀H₇MoO₃* + H*, by C–H scission", "outcome": "The potential ranked it behind those above, so DFT didn't follow it."}, {"sort": "scission of its Mo–cht bond", "equation": "Mo(cht)(CO)₃ → Mo(CO)₃* + cht*", "outcome": "It reacted in another way first. Nor did the potential find a product that holds together."}], "rates": {"about": "Rates are by transition-state theory, from each named method's energies on r²SCAN+rVV10's structures, with a value for each temperature. The spread is the range of the methods' logarithms. rev-vdW-DF2 and optB88-vdW are close kin, so their agreement shows little. Gases are ideal, with their translation, rigid rotation, symmetry number and spin. Calculated vibrations are r²SCAN+rVV10's harmonic ones, of the whole molecule and of the surface's light atoms that it engages. A small imaginary one counts as real, and any under 50 cm⁻¹ is raised to that. Every site is taken to cover 0.2 nm², to match the calculated one, to ignore its neighbours and to trap each molecule that strikes it while it's empty. Desorption follows from that by detailed balance. “At once” marks a constant over kT/h, about 10¹³ s⁻¹, where this theory fails and no spread is given. A reaction's rate is how fast an unreacted site is converted for good, if that were its only reaction. A product can fall back until its by-product leaves, or until a further step uses it up, which is assumed to take a second. Only the time that a site spends unreacted is counted, so a rate can exceed that step's. The rate includes the wait for a molecule, so it can't exceed the collisions, and methods that all reach that limit may still differ on the barrier. Tunnelling, other conformers and a weakly bound molecule's free gliding are left out, so the spread isn't the whole error. These are single steps on an ideal face, and not rates of growth.", "celsius": [150, 250, 350, 450], "gas_pressure_Pa": 10, "log10_collisions_with_a_site_per_second": [4.2, 4.1, 4.1, 4.1], "the_whole_molecule": {"vibrations": "calculated", "entropy_of_adsorption_J_per_mol_K_at_250_C_and_1_bar": -244, "desorption": {"log10_prefactor_per_second_at_250_C": 20.7, "arrhenius_activation_energy_eV_at_250_C": {"r²SCAN+rVV10": 6.1, "rev-vdW-DF2": 5.48, "optB88-vdW": 5.1}, "log10_rate_constant_per_second": {"r²SCAN+rVV10": [-52.1, -38.1, -28.7, -21.9], "rev-vdW-DF2": [-44.7, -32.1, -23.7, -17.6], "optB88-vdW": [-40.2, -28.5, -20.6, -15.0], "spread": [11.9, 9.6, 8.1, 6.9]}}, "log10_share_of_sites_taken_if_it_did_not_react": {"r²SCAN+rVV10": [0.0, 0.0, 0.0, 0.0], "rev-vdW-DF2": [0.0, 0.0, 0.0, 0.0], "optB88-vdW": [0.0, 0.0, 0.0, 0.0], "spread": [0.0, 0.0, 0.0, 0.0]}}, "reactions": [{"equation": "Mo(cht)(CO)₃ → Mo(cht)(CO)₂* + CO*", "note": "By r²SCAN+rVV10 at 150 °C its product mostly falls back, so its rate rests on the assumed further step, and would be higher if that is quicker, as when its parts move apart on the metal or one of them desorbs.", "vibrations": "calculated", "over_its_transition_state_from_the_bound_molecule": {"log10_prefactor_per_second_at_250_C": 12.4, "arrhenius_activation_energy_eV_at_250_C": {"r²SCAN+rVV10": 0.45, "rev-vdW-DF2": 0.49, "optB88-vdW": 0.41}, "log10_rate_constant_per_second": {"r²SCAN+rVV10": [7.1, 8.1, 8.8, 9.3], "rev-vdW-DF2": [6.6, 7.7, 8.5, 9.0], "optB88-vdW": [7.6, 8.5, 9.1, 9.6], "spread": [1.0, 0.8, 0.6, 0.6]}}, "log10_reverse_rate_constant_per_second": {"r²SCAN+rVV10": [4.6, 6.1, 7.2, 7.9], "rev-vdW-DF2": [5.0, 6.5, 7.4, 8.1], "optB88-vdW": [4.9, 6.3, 7.3, 8.0], "spread": [0.4, 0.4, 0.2, 0.2]}, "log10_rate_of_first_reaching_its_product_per_site_per_second": {"r²SCAN+rVV10": [4.2, 4.1, 4.1, 4.1], "rev-vdW-DF2": [4.2, 4.1, 4.1, 4.1], "optB88-vdW": [4.2, 4.1, 4.1, 4.1], "spread": [0.0, 0.0, 0.0, 0.0]}, "log10_rate_per_site_per_second": {"r²SCAN+rVV10": [2.4, 2.0, 1.6, 1.4], "rev-vdW-DF2": [1.5, 1.2, 1.0, 0.9], "optB88-vdW": [2.7, 2.2, 1.8, 1.5], "spread": [1.2, 1.0, 0.8, 0.6]}}]}, "notes_on_the_results": {"doubts": ["The bound molecule has a bond far longer than in the gas (Mo–C, by 48%), so it's only loosely called whole. Its binding, and the barriers that count from it, are those of a molecule that has already opened or partly come apart."]}, "run_times": ["placing of the adsorbate's starts, by geometry alone: 4 s on 4 vCPUs (Intel Xeon).", "relaxations with a learned potential, and not DFT, 2 runs (86 atoms): 3 to 41 s each on one shared H100.", "anneals by molecular dynamics, and relaxations with a learned potential, and not DFT, 2 runs (86 atoms): 25 to 58 s each on one shared H100.", "search for poses with the learned potential PET-MAD-S 1.6.0 and D3 (86 atoms): 758 s on 16 vCPUs (AMD EPYC).", "r²SCAN+rVV10 relaxation, with the learned potential PET-MAD choosing the steps, 8 runs (64 to 86 atoms): 94 to 528 s each on 16 vCPUs (AMD EPYC).", "r²SCAN+rVV10 single point, with a search for lower electronic states, 6 runs (64 to 86 atoms): 582 to 1,222 s each on 16 vCPUs (AMD EPYC).", "r²SCAN+rVV10 relaxation of a molecule in the DFT code, with the learned potential PET-MAD choosing the steps (22 atoms): 38 s on 16 vCPUs (AMD EPYC).", "r²SCAN+rVV10 single point of a molecule in the DFT code, with a search for lower electronic states (22 atoms): 77 s on 16 vCPUs (AMD EPYC).", "search for the step's paths with the learned potential PET-MAD and D3(BJ), 3 runs (86 atoms): 2,268 to 5,020 s each on 16 vCPUs (AMD EPYC).", "r²SCAN+rVV10 search for saddles and their ends in the DFT code, with the learned potential PET-MAD choosing the steps, 2 runs (86 atoms): 28,451 to 34,617 s each on 16 vCPUs (AMD EPYC).", "search for the lowest product with the learned potential PET-MAD and D3(BJ) (86 atoms): 282 s on 16 vCPUs (AMD EPYC).", "rev-vdW-DF2 single point, with a search for lower electronic states, 3 runs (64 to 86 atoms): 327 to 519 s each on 16 vCPUs (AMD EPYC).", "optB88-vdW single point, with a search for lower electronic states, 3 runs (64 to 86 atoms): 302 to 520 s each on 16 vCPUs (AMD EPYC).", "RPBE single point, with a search for lower electronic states, 3 runs (64 to 86 atoms): 357 to 484 s each on 16 vCPUs (AMD EPYC).", "rev-vdW-DF2 single point of a molecule in the DFT code, with a search for lower electronic states (22 atoms): 23 s on 16 vCPUs (AMD EPYC).", "optB88-vdW single point of a molecule in the DFT code, with a search for lower electronic states (22 atoms): 21 s on 16 vCPUs (AMD EPYC).", "RPBE single point of a molecule in the DFT code, with a search for lower electronic states (22 atoms): 19 s on 16 vCPUs (AMD EPYC).", "rev-vdW-DF2 single points on 3 structures in the DFT code, with a search for lower electronic states (86 atoms): 1,793 s on 16 vCPUs (AMD EPYC).", "optB88-vdW single points on 3 structures in the DFT code, with a search for lower electronic states (86 atoms): 1,719 s on 16 vCPUs (Intel Xeon).", "RPBE single points on 3 structures in the DFT code, with a search for lower electronic states (86 atoms): 1,655 s on 16 vCPUs (AMD EPYC).", "r²SCAN+rVV10 force constants by finite differences in the DFT code, 8 runs (22 to 86 atoms): 376 to 7,612 s each on 16 vCPUs (AMD EPYC, Intel Xeon)."]}